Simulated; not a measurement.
{"material": "amorphous SiO₂/largely crystalline HfO₂ with an oxide layer of 75% Ta and 25% Cs", "family": "dipole layers between amorphous silica and largely crystalline hafnia", "design": {"dopant": "Ta", "codopant": "Cs", "share": 25}, "added_cations_1e14_per_cm2": {"Cs": 1.81, "Ta": 5.44}, "method": "Learned potentials made this structure. NEP89 quenched the two films, and PET-MAD relaxed them, and then, with every mass set to 25 u, melted the middle of the stack at 5000 K, held it at 3200 K for 4.5 ps, cooled it to 1400 K in 9 ps and then to 100 K, and relaxed it. r²SCAN at 500 eV (PAW, Γ point, dipole correction) then relaxed it for up to 12 steps, towards 0.12 eV/Å. Atoms tagged 0 stayed where the potentials put them, and those tagged 2 moved as one body. The undoped stacks' and crystalline oxides' values were calculated beforehand in the DFT code, with the same PAW files. A threshold shift is the vacuum step of a blank, which is the same stack with a layer of HfO₂, less this stack's.", "check_against_measurements": "This method missed its check: for six elements, differences between mean shifts were 0.32 V off, where 0.25 was allowed and predicting no change gives 0.44. That supports a large change's direction, and not its size. The other quantities are unchecked. No measured shift was compared for Cs.", "limits": "There is no silicon channel, gate metal or fixed charge, and the layer was put at the interface by hand. The potentials have no explicit long-range electrostatics. PET-MAD's energies favour large dipoles more than r²SCAN's do, so it probably exaggerates differences between layers. The slab's free faces can set its gap. The melt's height is fixed by an assumed volume for each oxide, which the added thickness mostly repeats.", "note": "This is one small glass. Its step scatters from glass to glass by 0.6 to 1.2 V, depending on the layer, so only the mean of many is a prediction. A state's shares are as the DFT code divides it among the atoms, and another division would give other shares.", "zero_of_the_shifts": "The blank only adds HfO₂ to HfO₂, which should shift nothing, yet its vacuum step lies 0.26 ± 0.05 V from that of the stack with no layer, for an unknown cause. So the zero of these shifts is unsure by about that much, and those from the blank were mostly more negative than the measured ones.", "threshold_shift_of_all_cells_V": {"mean": -0.837, "standard_error": 0.093, "cells": 128, "mean_from_the_stack_with_no_layer": -0.572}, "r2SCAN": {"vacuum_step_hafnia_less_silica_eV": -0.733, "slab_gap_eV": 3.719, "highest_filled_state_shares": {"Si": 0.0, "O": 0.95, "Hf": 0.04, "Ta": 0.0, "Cs": 0.0}, "lowest_empty_state_shares": {"Si": 0.0, "O": 0.36, "Hf": 0.11, "Ta": 0.52, "Cs": 0.0}, "threshold_shift_V": -0.66, "largest_force_left_eV_per_angstrom": 0.337, "dopants": {"Cs": {"effective_coordination_number": 7.18, "oxygen_bond_angstrom": 3.216, "share_of_its_oxygens_on_Si": 0.21, "share_of_its_oxygens_on_Hf": 0.64}, "Ta": {"effective_coordination_number": 4.76, "oxygen_bond_angstrom": 1.935, "share_of_its_oxygens_on_Si": 0.08, "share_of_its_oxygens_on_Hf": 0.68}}, "Si_O_Si_bridges": 46, "oxygens_on_one_Si": 4, "O_O_bonds": 0}, "structure_from_the_learned_potentials": {"cell_angstrom": [10.5, 10.5, 30.0], "elements": "Si O O O O O O O O O Si Si O Si O O O O O Si O O Si Si Si O O Si O O O O O Si Si Si Si O O O Si O Si O O Si O Si O O O O O O O Si Si O O Si O Si Si O O Si O O O O O Si Hf Hf O Hf Hf O O O Hf O Hf O O O O O O O O O O O Hf Hf O O O O O O O O O O O Hf O O O Hf O Hf Hf O Hf O O Hf O Hf Hf O O Hf O O Hf O O Hf Hf O Hf O O O Hf O Hf O O Hf O O Ta Ta O O O O O Cs Ta Ta O O O Ta O Cs O O O O Ta O", "tags": "010010000000111110100001100110100011110101010110101010110010011000011110111212122212222222211122112221121221121212111212122211122111212111121221111111111111111111111111", "positions_angstrom": [[1.001, 0.464, 6.297], [0.776, 9.3, 10.036], [0.733, 9.462, 5.67], [10.414, 1.648, 5.955], [2.48, 8.737, 11.985], [9.079, 9.995, 8.634], [3.467, 5.588, 7.509], [7.79, 6.24, 5.309], [2.524, 7.428, 5.684], [0.857, 7.606, 7.622], [3.625, 1.691, 6.76], [9.263, 5.832, 5.891], [8.889, 1.508, 12.338], [3.854, 9.023, 12.801], [6.295, 1.607, 12.397], [5.123, 0.134, 19.106], [5.532, 4.878, 11.085], [1.061, 4.887, 7.858], [0.452, 10.396, 12.392], [0.24, 6.236, 8.251], [2.949, 3.075, 7.247], [9.174, 3.035, 7.988], [0.988, 7.881, 6.019], [7.17, 5.078, 11.148], [3.942, 4.371, 11.228], [4.939, 6.402, 5.36], [7.831, 2.153, 5.931], [10.44, 1.328, 11.834], [10.391, 6.372, 9.824], [4.55, 7.909, 7.441], [4.701, 1.361, 10.36], [6.599, 3.22, 7.988], [0.977, 0.293, 7.902], [2.572, 4.368, 8.121], [7.613, 2.321, 11.755], [0.059, 10.469, 9.182], [9.774, 6.454, 11.342], [7.24, 9.113, 10.503], [10.41, 6.859, 5.299], [5.208, 8.366, 12.128], [3.802, 6.824, 6.476], [7.755, 2.267, 10.145], [9.294, 2.764, 6.365], [7.832, 4.799, 9.68], [5.089, 1.95, 6.093], [5.732, 8.477, 10.634], [3.129, 4.258, 9.737], [7.906, 3.385, 8.965], [0.774, 2.552, 12.481], [3.947, 0.714, 7.994], [4.102, 0.178, 12.764], [9.305, 6.053, 7.516], [10.479, 1.252, 10.201], [6.349, 5.993, 7.471], [3.195, 5.358, 12.292], [4.714, 1.498, 11.962], [7.565, 9.588, 8.964], [6.233, 4.165, 5.534], [10.435, 7.804, 11.975], [6.339, 5.727, 5.864], [6.504, 0.295, 8.739], [4.947, 0.332, 9.168], [0.928, 9.035, 11.631], [2.498, 0.951, 5.849], [7.126, 8.416, 7.945], [6.422, 2.822, 6.401], [9.533, 4.225, 5.639], [8.114, 6.392, 11.508], [5.738, 7.107, 9.769], [7.637, 3.885, 12.173], [4.647, 9.381, 9.818], [5.906, 7.376, 8.176], [10.437, 7.365, 18.315], [5.124, 4.368, 20.276], [5.659, 2.555, 16.93], [8.674, 7.096, 24.272], [8.762, 0.088, 19.909], [1.67, 8.35, 22.688], [3.634, 5.802, 16.29], [1.673, 0.375, 22.883], [3.422, 9.762, 23.172], [5.172, 8.35, 22.69], [5.256, 4.449, 16.442], [10.426, 5.946, 24.696], [3.422, 3.139, 24.643], [8.673, 5.623, 22.886], [10.423, 8.386, 24.645], [5.171, 3.099, 22.687], [6.918, 3.138, 24.642], [6.922, 8.388, 24.648], [3.424, 0.699, 24.696], [10.433, 9.772, 21.098], [4.725, 2.572, 19.576], [9.868, 6.122, 16.671], [3.423, 4.511, 23.172], [10.423, 9.761, 23.174], [9.871, 1.725, 19.909], [10.352, 4.459, 21.038], [10.423, 3.138, 24.641], [6.922, 0.699, 24.701], [1.673, 3.101, 22.687], [7.153, 9.39, 20.931], [1.813, 7.601, 17.004], [3.423, 5.948, 24.699], [3.322, 4.756, 21.018], [8.672, 8.35, 22.69], [5.174, 0.374, 22.882], [3.256, 6.662, 18.086], [8.845, 5.95, 19.058], [5.172, 5.625, 22.883], [7.123, 5.198, 16.585], [6.922, 9.761, 23.176], [0.624, 1.043, 16.304], [1.674, 7.095, 24.27], [6.485, 1.697, 18.61], [6.381, 6.984, 20.443], [1.367, 9.614, 16.622], [8.672, 0.374, 22.887], [7.88, 0.404, 18.123], [5.173, 1.846, 24.27], [1.404, 5.62, 18.62], [8.672, 1.846, 24.272], [5.172, 7.096, 24.272], [6.921, 5.949, 24.696], [2.183, 0.503, 19.902], [3.456, 6.06, 14.204], [10.001, 8.638, 16.709], [10.423, 0.698, 24.697], [1.674, 1.848, 24.27], [1.854, 3.465, 15.058], [0.19, 7.251, 20.516], [1.469, 5.606, 20.576], [6.921, 4.512, 23.172], [4.768, 5.134, 18.465], [10.424, 4.511, 23.171], [9.051, 7.449, 14.297], [2.661, 7.313, 20.121], [8.841, 8.523, 19.171], [8.258, 7.471, 20.719], [1.675, 5.626, 22.88], [8.729, 3.165, 20.568], [3.419, 8.389, 24.642], [8.672, 3.1, 22.688], [5.238, 8.696, 20.274], [7.794, 3.446, 18.645], [2.512, 2.678, 17.892], [0.564, 4.144, 13.58], [0.062, 7.362, 15.155], [9.665, 3.777, 14.565], [10.094, 3.541, 17.316], [3.825, 8.055, 14.121], [4.997, 4.824, 14.514], [1.021, 9.129, 18.751], [6.803, 8.274, 16.283], [3.433, 1.115, 18.775], [1.15, 2.768, 16.631], [3.061, 0.07, 17.269], [1.306, 5.95, 14.36], [3.958, 2.932, 12.073], [8.67, 4.838, 17.562], [3.496, 9.424, 21.108], [8.31, 1.145, 15.206], [10.364, 5.189, 12.155], [1.133, 8.914, 14.776], [6.986, 4.348, 21.057], [4.641, 8.018, 18.506], [1.641, 9.01, 20.538], [7.394, 1.559, 20.467]]}, "structure_after_r2SCAN": {"cell_angstrom": [10.5, 10.5, 30.0], "elements": "Si O O O O O O O O O Si Si O Si O O O O O Si O O Si Si Si O O Si O O O O O Si Si Si Si O O O Si O Si O O Si O Si O O O O O O O Si Si O O Si O Si Si O O Si O O O O O Si Hf Hf O Hf Hf O O O Hf O Hf O O O O O O O O O O O Hf Hf O O O O O O O O O O O Hf O O O Hf O Hf Hf O Hf O O Hf O Hf Hf O O Hf O O Hf O O Hf Hf O Hf O O O Hf O Hf O O Hf O O Ta Ta O O O O O Cs Ta Ta O O O Ta O Cs O O O O Ta O", "tags": "010010000000111110100001100110100011110101010110101010110010011000011110111212122212222222211122112221121221121212111212122211122111212111121221111111111111111111111111", "positions_angstrom": [[1.001, 0.464, 6.297], [0.788, 9.337, 10.01], [0.733, 9.462, 5.67], [10.414, 1.648, 5.955], [2.48, 8.78, 11.945], [9.079, 9.995, 8.634], [3.467, 5.588, 7.509], [7.79, 6.24, 5.309], [2.524, 7.428, 5.684], [0.857, 7.606, 7.622], [3.625, 1.691, 6.76], [9.263, 5.832, 5.891], [9.006, 1.697, 12.342], [3.841, 9.066, 12.788], [6.371, 1.58, 12.378], [4.993, 0.523, 18.956], [5.424, 4.985, 11.149], [1.061, 4.887, 7.858], [0.507, 10.514, 12.318], [0.24, 6.236, 8.251], [2.949, 3.075, 7.247], [9.174, 3.035, 7.988], [0.988, 7.881, 6.019], [7.087, 5.129, 11.147], [3.877, 4.345, 11.256], [4.939, 6.402, 5.36], [7.831, 2.153, 5.931], [10.518, 1.448, 11.75], [10.358, 6.41, 9.81], [4.55, 7.909, 7.441], [4.734, 1.38, 10.353], [6.599, 3.22, 7.988], [0.977, 0.293, 7.902], [2.572, 4.368, 8.121], [7.657, 2.37, 11.75], [0.05, 10.489, 9.168], [9.715, 6.538, 11.314], [7.229, 9.118, 10.503], [10.41, 6.859, 5.299], [5.17, 8.352, 12.114], [3.802, 6.824, 6.476], [7.779, 2.272, 10.145], [9.294, 2.764, 6.365], [7.747, 4.795, 9.687], [5.089, 1.95, 6.093], [5.72, 8.483, 10.633], [3.107, 4.243, 9.743], [7.906, 3.385, 8.965], [0.955, 2.682, 12.215], [3.947, 0.714, 7.994], [4.148, 0.204, 12.76], [9.305, 6.053, 7.516], [10.454, 1.304, 10.127], [6.349, 5.993, 7.471], [2.912, 5.164, 12.328], [4.781, 1.499, 11.955], [7.565, 9.588, 8.964], [6.233, 4.165, 5.534], [10.404, 7.891, 11.926], [6.339, 5.727, 5.864], [6.504, 0.295, 8.739], [4.95, 0.339, 9.167], [0.931, 9.109, 11.609], [2.498, 0.951, 5.849], [7.126, 8.416, 7.945], [6.422, 2.822, 6.401], [9.533, 4.225, 5.639], [8.056, 6.44, 11.476], [5.732, 7.114, 9.766], [7.549, 3.93, 12.167], [4.642, 9.392, 9.819], [5.906, 7.376, 8.176], [10.35, 7.744, 18.173], [5.004, 4.728, 20.18], [5.551, 2.859, 16.828], [8.548, 7.514, 24.124], [8.656, 0.473, 19.78], [1.544, 8.769, 22.54], [3.542, 6.059, 16.237], [1.547, 0.794, 22.734], [3.296, 10.181, 23.023], [5.046, 8.769, 22.542], [5.223, 4.753, 16.4], [10.3, 6.365, 24.548], [3.296, 3.558, 24.495], [8.547, 6.042, 22.738], [10.297, 8.804, 24.496], [5.045, 3.518, 22.538], [6.792, 3.557, 24.494], [6.796, 8.807, 24.499], [3.298, 1.118, 24.548], [10.315, 10.166, 20.951], [4.578, 2.965, 19.422], [9.83, 6.461, 16.53], [3.297, 4.93, 23.023], [10.297, 10.179, 23.026], [9.763, 2.106, 19.818], [10.217, 4.873, 20.897], [10.297, 3.556, 24.493], [6.796, 1.117, 24.553], [1.547, 3.519, 22.538], [7.052, 9.804, 20.782], [1.781, 7.978, 16.914], [3.297, 6.367, 24.551], [3.206, 5.202, 20.872], [8.546, 8.769, 22.542], [5.048, 0.793, 22.734], [3.174, 7.02, 18.006], [8.766, 6.324, 18.899], [5.046, 6.044, 22.735], [7.122, 5.444, 16.412], [6.796, 10.18, 23.028], [0.681, 1.42, 15.96], [1.548, 7.514, 24.122], [6.36, 2.041, 18.535], [6.286, 7.406, 20.315], [1.291, 9.96, 16.427], [8.546, 0.793, 22.739], [7.772, 0.786, 18.004], [5.047, 2.265, 24.122], [1.311, 5.992, 18.508], [8.546, 2.265, 24.123], [5.046, 7.515, 24.124], [6.795, 6.368, 24.548], [2.071, 0.918, 19.683], [3.365, 6.162, 14.25], [9.938, 8.974, 16.518], [10.297, 1.117, 24.549], [1.548, 2.266, 24.122], [2.25, 3.909, 14.786], [0.05, 7.646, 20.37], [1.332, 6.016, 20.454], [6.795, 4.93, 23.023], [4.751, 5.515, 18.365], [10.298, 4.93, 23.023], [8.949, 7.745, 14.156], [2.499, 7.75, 19.948], [8.736, 8.907, 19.011], [8.164, 7.866, 20.574], [1.549, 6.044, 22.732], [8.623, 3.552, 20.438], [3.293, 8.808, 24.494], [8.546, 3.519, 22.54], [5.133, 9.118, 20.142], [7.718, 3.804, 18.515], [2.383, 3.012, 17.543], [0.956, 4.318, 13.283], [-0.025, 7.646, 14.992], [10.273, 3.718, 14.537], [10.058, 3.85, 17.144], [3.778, 8.158, 14.127], [5.004, 5.095, 14.456], [0.87, 9.556, 18.573], [6.75, 8.616, 16.193], [3.295, 1.535, 18.522], [1.072, 3.196, 16.182], [2.994, 0.369, 17.096], [1.213, 6.239, 14.2], [4.033, 2.926, 12.094], [8.649, 5.145, 17.44], [3.372, 9.85, 20.954], [8.208, 1.603, 15.211], [10.306, 5.263, 12.109], [1.098, 9.17, 14.611], [6.873, 4.749, 20.912], [4.551, 8.384, 18.395], [1.527, 9.463, 20.353], [7.279, 1.942, 20.358]]}, "run_times": ["melt and quench of 2 cells with the learned potential PET-MAD, 64 runs (168 atoms): 2,110 to 6,771 s each on 4 vCPUs (AMD EPYC, Intel Xeon).", "r²SCAN relaxation, 128 runs (168 atoms): 144 to 1,174 s each on 16 vCPUs (AMD EPYC, Intel Xeon).", "HSE06 single point, 4 runs (168 atoms): 467 to 1,101 s each on 16 vCPUs (AMD EPYC)."]}